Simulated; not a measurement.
{"formula": "Lu3InN", "space_group": "Pm-3m", "property": "Bader charges", "method": {"name": "r²SCAN, with Bader's analysis of the density", "program": "our DFT code", "known_error": "In our tests on over 100 crystals, our DFT code's and VASP's mean charges of an element differed by 0.01 e in the median, and by about 0.3 e at most, in perchlorates, where our DFT code's match a calculation with all the electrons."}, "notes": ["A Bader charge is not an oxidation state: in a salt it's usually smaller, and in an alloy it also counts how the atoms share the space.", "Our own script averages the atoms' charges, and gives any maximum of the density on a bond between two like atoms of a non-metal or metalloid to those atoms.", "Electrons between the atoms, as in an electride, count as an atom's unless the density has a maximum there."], "structure": {"cell": {"a": 4.656}, "sites": [["Lu", "3c", 0, 0.5, 0.5], ["In", "1a", 0, 0, 0], ["N", "1b", 0.5, 0.5, 0.5]], "relaxed_in": "r²SCAN", "starting_structure": "a measured one from the Crystallography Open Database"}, "values": {"mean_charges_e": {"Lu": 1.42, "In": -2.21, "N": -2.06}, "mean_basin_volumes_Å3": {"Lu": 16.3, "In": 37.8, "N": 14.3}}, "ground_state": {"method": "r²SCAN", "program": "our DFT code", "energy_above_hull_meV_per_atom": 0, "magnetic_order": "none"}, "run_times": {"this_property": ["Our DFT code, r²SCAN single point with Bader charges (5 atoms, 864 k-points): 10 s on 4 vCPUs (AMD EPYC)."]}}